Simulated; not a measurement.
{"fragment": "NH2", "formula": "H2N", "covered_by": "O*, 8 in the cell, or 7.8 a nm²", "face": "Ir(111)", "about": "Part of a network of reactions for the thermal atomic layer deposition of Ir on itself. The slab was cut from the crystal at rev-vdW-DF2's lattice (a = 3.859 Å), and is 11.1 Å thick, with its lowest 67% of atoms held. In rev-vdW-DF2's tests of this slab with Cl, CO and an adatom, a finer k-mesh than the energies' moved an energy of adsorption by up to 0.02 eV (1.0%), a wider cell (where the site was the same) by 0.05 eV (2.3%), and more held layers by 0.06 eV (2.9%), where the percentages are of those energies' mean size.", "method": "Plane-wave PAW DFT in our DFT code. rev-vdW-DF2 made the structures and vibrations, from starts that learned potentials proposed, and r²SCAN+rVV10, optB88-vdW and RPBE are single points on those structures. optB88-vdW is close kin to rev-vdW-DF2, so their agreement shows little. RPBE has no dispersion, so it binds large fragments too weakly, to the slab and to each other. A star marks what is adsorbed. Energies are electronic, with no zero-point energy unless they say so. PET-MAD ran with D3 dispersion. The slab is Ir96, with its lowest 64 atoms held, in a cell of 1.03 nm² by 27.5 Å, with a dipole correction. Its k-mesh is 2×2 shifted for structures and 3×3 shifted for energies, which are extrapolated from a Gaussian smearing of 0.2 eV. Each energy had a search for lower electronic states. rev-vdW-DF2's also tested for a magnet, and the other methods have spin only where it found one. In a bond or a structure the slab's atoms are marked (s) and the layer's (l), and z is from the slab's highest atom under the layer alone. Atoms count as bonded within 1.22 times the sum of their covalent radii plus 0.1 Å, and hollows of different stacking aren't told apart. Wavenumbers are with the slab held still, so by the reduced mass the stretch of a bond to one of its atoms is too low, by up to about half where that atom is much the lighter. The layer is held still too, so the stretch of a heavy atom's bond to one of its light atoms can be several times too low. The layer's copies are spectators, and whatever the equation names is added to them. Every structure has that same count, which stay whole on the slab but are arranged anew, and its energy is taken against the layer alone, as its own search arranged it, which needn't be the lowest way. What is added can squeeze the spectators into the rest of a small cell, which can cost more than on a wide face at this coverage. Only a metal atom that is added, bare or in a complex, may bond to spectators, and not if one of its ligands is their like. Any other bond to one counts as another species, and so as another step. Whether such a layer would form, or last at a process's temperature, isn't tested here.", "the_layer_alone_in_rev-vdW-DF2": {"copies_by_their_bonds": {"O to 3 Ir": 8}}, "known_errors": ["Against 9 binding energies of H, O and small molecules on Ru, Rh and Ir, derived from measurements, the mean absolute error was 0.33 eV (29% of the mean size) in rev-vdW-DF2, 0.49 (43%) in r²SCAN+rVV10, 0.33 (29%) in optB88-vdW and 0.29 (25%) in RPBE. In rev-vdW-DF2, all of them were too strong. RPBE's error is mostly that of NH₃ and two alkanes, which it binds too weakly or not at all. In rev-vdW-DF2, 7 differences between them of over 0.2 eV (0.61 on average) were 25% off, and 100% had the right sign. So rev-vdW-DF2 missed our pass mark (0.2 eV and 25%, with differences under 50% off and 85% right in sign). Trends between faces are barely tested. No measured case had a halogen, a precursor or a large ligand, or was on Mo or a compound.", "That check is of clean faces. Among spectators only two values were checked, water's binding among O on Ru and CO's barrier to burning among O on Rh (with 0.44 of a layer, against the measured 0.5), and the mean absolute error was 0.18 eV (20% of the mean size) in rev-vdW-DF2, 0.33 (37%) in r²SCAN+rVV10, 0.18 (21%) in optB88-vdW and 0.27 (30%) in RPBE. These are too few for a pass.", "A lower arrangement may exist. A fragment that is no step's reactant has seldom had such a start.", "Of 161 random states and tops on covered faces, a search twice as long from another seed found one lower by over 0.1 eV for 29 (18%), by 1.12 eV at most, and only a higher one for 25. It found one for 1 of the 2 that had none.", "In 14 random cases with no spin in the narrower cells, VASP's r²SCAN+rVV10 gave the saddles' heights over their two ends within 0.008 eV of this program's on average (1.0% of their mean size), and 0.04 eV at worst."], "search": "The learned potential PET-MAD relaxed 56 starts, and then 64 changes to the lowest. Some were set aside, as it bonded to a spectator (1 start). Another learned potential relaxed the lowest again. DFT relaxed 4 of the proposed structures.", "reaction": "NH3(g) → NH2* + 0.5 H2(g)", "its_energy_eV": {"covered": {"rev-vdW-DF2": 0.36, "r²SCAN+rVV10": 0.28, "optB88-vdW": 0.42, "RPBE": 0.97, "range": "0.69 eV, 136% of their mean size (0.14 eV without RPBE)", "signs": "agree"}, "clean": {"rev-vdW-DF2": -0.5, "r²SCAN+rVV10": -0.61, "optB88-vdW": -0.47, "RPBE": 0.08}}, "rise_from_the_clean_face_eV": {"rev-vdW-DF2": 0.86, "r²SCAN+rVV10": 0.88, "optB88-vdW": 0.89, "RPBE": 0.89, "range": "0.03 eV, 3% of their mean size (0.03 eV without RPBE)", "signs": "agree"}, "in_rev-vdW-DF2": {"bonded": "N to 2 Ir", "bonded_on_the_clean_face": "N to 2 Ir", "bonds_to_the_slab_Å": {"N1–Ir(s)": [2.09, 2.11]}, "own_bonds_Å": {"N1–H2": 1.02, "N1–H3": 1.03}, "bader_charge_e": -0.15, "bader_charges_e": {"N1": -0.95, "H2": 0.4, "H3": 0.41}, "work_function_eV": {"the_layer_alone": 6.22, "with_it": 5.72}, "wavenumbers_cm-1": "248 330 514 746 779 822 1507 3330 3430", "to_the_nearest_spectators_Å": ["H3–O(l) 2.81", "H3–O(l) 2.88", "N1–O(l) 2.98"], "structure_Å": "N1 0.00 0.00 1.66; H2 -0.70 -0.46 2.26; H3 0.71 0.47 2.24; Ir(s) 0.60 -1.03 -0.06; Ir(s) -0.79 1.17 0.09; O(l) 3.35 0.45 1.25; O(l) 1.99 2.86 1.25; O(l) -0.74 2.86 1.25"}, "run_times": ["a search for a fragment's layers with the learned potential PET-MAD (114 atoms): 1,346 s on 16 vCPUs (AMD EPYC).", "anneals by molecular dynamics, and relaxations with a learned potential, and not DFT (104 atoms): 141 s on one shared H100.", "relaxations with a learned potential, and not DFT, 2 runs (104 to 107 atoms): 1 s each on one shared H100.", "rev-vdW-DF2 relaxation of a slab in our DFT code, 8 runs (104 to 107 atoms): 69 to 334 s each on 16 vCPUs (AMD EPYC, Intel Xeon).", "rev-vdW-DF2 single point on a slab in our DFT code, with a search for lower electronic states, 3 runs (104 to 107 atoms): 40 to 627 s each on 16 vCPUs (AMD EPYC).", "a search for a fragment's poses with the learned potential PET-MAD (99 atoms): 102 s on 16 vCPUs (AMD EPYC).", "a search for a fragment's poses among spectators with the learned potential PET-MAD (107 atoms): 304 s on 16 vCPUs (AMD EPYC).", "r²SCAN+rVV10 single point on a slab in our DFT code, with a search for lower electronic states, 2 runs (104 to 107 atoms): 213 to 245 s each on 16 vCPUs (AMD EPYC).", "optB88-vdW single point on a slab in our DFT code, with a search for lower electronic states, 2 runs (104 to 107 atoms): 60 to 161 s each on 16 vCPUs (AMD EPYC, Intel Xeon).", "RPBE single point on a slab in our DFT code, with a search for lower electronic states, 2 runs (104 to 107 atoms): 47 to 79 s each on 16 vCPUs (AMD EPYC, Intel Xeon).", "rev-vdW-DF2 force constants of an adsorbate by finite differences in our DFT code (107 atoms): 903 s on 16 vCPUs (Intel Xeon)."]}